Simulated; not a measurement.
{"formula": "Rb2U3IrO12", "space_group": "R-3m", "property": "Mössbauer parameters", "of": {"nucleus": "193Ir"}, "method": {"name": "r²SCAN", "program": "dft", "known_error": "These runs use the DFT code's usual PAW data, as the ground state did."}, "notes": ["The hyperfine field rests on the calculated magnetic order, leaves out its orbital and dipolar parts, which can be as large, and isn't given as a value. It has hardly been tested at this nucleus, and may be several times off.", "Spin–orbit coupling is left out, which can move the gradients at and beside U and Ir. In our tests it moved some heavy elements' by next to nothing, and Bi's in Bi₂Se₃ by over half.", "The gradients are those of the magnetic state, whose order, uneven filling of the orbitals or slight distortion can give a site a gradient or an asymmetry that the structure's symmetry forbids.", "The gradient at Ir depends on how its open d shell is filled, which spin–orbit coupling, left out here, can change. In our tests on four salts of Fe with nearly degenerate d orbitals, the splittings were mostly 1.6 to 3 times too large.", "The remaining notes are on the crystal's structure and ground state.", "The magnetic orders were compared without spin–orbit coupling, which is strong on Ir, and can change which is lowest.", "r²SCAN can choose the wrong magnetic order, or give one to a crystal that really has none."], "caution": "The crystal's structure or ground state is in some doubt; see the notes after the results.", "structure": {"cell": {"a": 7.869, "c": 17.985}, "sites": [["Rb", "6c", 0, 0, 0.3675], ["U", "9d", 0.5, 0, 0.5], ["Ir", "3a", 0, 0, 0], ["O", "18h", 0.1199, 0.8801, 0.9393], ["O", "18h", 0.1272, 0.8728, 0.1949]], "relaxed_in": "r²SCAN", "starting_structure": "a calculated one from the Alexandria database"}, "values": {"sites": {"Ir": {"isomer_shift_mm_per_s": -0.79, "quadrupole_splitting_mm_per_s": -3.94, "Vzz_1e21_V_per_m2": -25.6, "asymmetry": 0.04, "Vzz_axis": "towards a neighbouring O", "contact_hyperfine_field_T": null}}}, "ground_state": {"method": "r²SCAN", "program": "dft", "energy_above_hull_meV_per_atom": 69, "magnetic_order": "antiferromagnetic"}, "notes_on_the_results": {"notes": ["The parameters are for atoms at rest. Velocities are for the γ ray of 73 keV. The splitting has the sign of eQVzz, for the ground level's tabulated quadrupole moment Q of +751 mb (Stone, IAEA, INDC(NDS)-0833, 2021).", "At Ir the calculation gives a contact hyperfine field of size 32.7 T.", "By Löwdin's projections in the DFT code, Ir's d orbitals hold 6.88 electrons, and dxy + dx²−y² − (dxz + dyz)/2 − dz² is −0.49, with z along the axis of Vzz. These counts move charge from anions to cations, so they compare only between sites with like neighbours, and to about 0.03 electron. A positive imbalance makes Vzz more positive, but uneven p orbitals, which aren't counted, often outweigh it.", "The isomer shift is against Ir metal, from the density at the nucleus by a straight line that is fitted to the measured shifts of 7 sites. So few sites make the known error itself unsure, and five of them are complex ions, which we calculated in salts of our own choice.", "The remaining notes are on the crystal's structure and ground state.", "A distortion to a lower symmetry strains the crystal by up to 0.3% and shifts atoms by up to 0.07 Å, which is averaged out in the structure that is given.", "Without a U, the gap in r²SCAN of a compound with moments on an open d shell can be several times too narrow.", "We don't give the band gap with spin–orbit coupling, which is in doubt."]}, "run_times": {"this_property": ["r²SCAN single point with electric field gradients (36 atoms, 75 k-points, spin-polarised): 2.0 min on 16 vCPUs (Intel Xeon).", "r²SCAN single point (36 atoms, 75 k-points, spin-polarised): 1.9 min on 16 vCPUs (Intel Xeon).", "Together these used 62 vCPU-minutes."]}}